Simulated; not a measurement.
{"material": "amorphous Al₀.₉Be₀.₁O₀.₈₈N₀.₃₈ on GaN", "family": "amorphous insulators on GaN and silicon carbide", "design": {"channel": "GaN", "host": "Al", "guest": "Be", "share": 0.1, "nitrogen": 0.3}, "what": "one periodic stack of amorphous Al₀.₉Be₀.₁O₀.₈₈N₀.₃₈ and GaN(0001), with two interfaces", "formula": "Al56Be6Ga120H18N146O60", "method": "Quenched from the melt with the learned potential PET-MAD, and partly relaxed in r²SCAN with the channel's inner planes held. The barriers use this stack's line-up, HSE06 edges for the channel, and dielectric-dependent PBE0 edges for the vibrating glass. The channel is two mirrored halves, whose backs are capped with hydrogen and face each other across a gap.", "check_against_measurements": {"summary": "Barriers for holes were compared with 18 photoemission values from three groups, mostly of simple oxides on GaN. A change of insulator within one group's values was 0.63 eV off, against 1.03 eV for predicting no change, but among the metal oxides alone it was hardly better than predicting no change. Barriers for electrons failed the same check (1.6 eV off, no better than no change), and oxynitrides, the interface's own dipole and the other properties are unchecked.", "properties": {"barrier for holes": {"bar": "missed, with an error in a change of 0.63 eV, where 0.5 was allowed and predicting no change gives 1.03", "least_change_taken_as_resolved": "0.65 eV"}}, "failed": {"barrier for electrons": "an error in a change of 1.63 eV, against a bar of 0.50 and 1.60 for predicting no change"}}, "known_limit": "Against 12 measured cases on GaN and SiC, ten of this method's conduction edges were within about 0.8 eV, as often high as low. MgO's was about 3 eV too low, and that of an oxide of Al and Ti 1.5 eV too high. So a change in the barrier for electrons between insulators was no better than predicting none.", "caveats": ["By our own rule, a cell is partly crystallised if its cations' strongest Bragg peak is over half a perfect crystal's. Glassy ones have 0.15 to 0.4 of it, and some lie between.", "The hybrid's gaps of these glasses can miss those of real films by about 2 eV either way. Silica's is 9.9 eV against a measured 8.9 (Afanas'ev and Stesmans, 2000), and MgO's barriers on GaN are 2.3 eV for holes and 0.1 for electrons, against a measured 1.2 and 2.8 (Supardan and colleagues, 2019)."], "against_photoemission": "This very pair wasn't compared. In the check's Al₂O₃ on GaN, the insulator's conduction edge over the channel's valence edge is 0.13 eV above the median of 3 series of measurements (whose values span 0.8 eV), and the barrier for holes is within 0.1 eV of the median of 2 series of measurements (whose values span 0.8 eV). Nitrogen moves the valence edge, and this design may miss by another amount.", "quench_ps": 13.8, "partly_crystallised": false, "strongest_bragg_peak_of_the_cations": 0.279, "barriers_ev": {"electrons": 2.032, "holes": 0.495}, "r2scan_gap_at_one_k_point_ev": 1.387, "largest_force_left_ev_angstrom": 0.075, "structure_from_learned_potential": {"lattice_angstrom": [[9.567, 5.524, 0.0], [-9.567, 5.524, 0.0], [0.0, 0.0, 45.726]], "sites_fractional": [["Ga", 0.0001, 0.5024, 0.6115], ["Ga", 0.1643, 0.8332, 0.6105], ["Ga", 0.0002, 0.0001, 0.6101], ["Ga", 0.1708, 0.3431, 0.611], ["Ga", 0.3338, 0.678, 0.6168], ["Ga", 0.327, 0.169, 0.6172], ["Ga", 0.5045, 0.5043, 0.618], ["Ga", 0.6655, 0.8371, 0.6058], ["Ga", 0.4982, 0.0106, 0.6173], ["Ga", 0.6699, 0.3382, 0.613], ["Ga", 0.833, 0.6705, 0.6129], ["Ga", 0.8328, 0.1681, 0.6137], ["N", 0.1689, 0.6669, 0.5988], ["N", 0.3326, 0.0056, 0.6006], ["N", 0.167, 0.1731, 0.5993], ["N", 0.3425, 0.5122, 0.6011], ["N", 0.4996, 0.8429, 0.6011], ["N", 0.4985, 0.336, 0.602], ["N", 0.6637, 0.668, 0.5997], ["N", 0.8332, 0.0024, 0.5984], ["N", 0.6642, 0.1682, 0.5997], ["N", 0.8338, 0.5038, 0.5986], ["N", 0.9978, 0.8321, 0.597], ["N", 0.0, 0.3354, 0.5984], ["Ga", 0.1672, 0.6661, 0.5564], ["Ga", 0.3342, 0.002, 0.5576], ["Ga", 0.1682, 0.168, 0.5566], ["Ga", 0.336, 0.5029, 0.5578], ["Ga", 0.4971, 0.8346, 0.5568], ["Ga", 0.4992, 0.3334, 0.5582], ["Ga", 0.6659, 0.6643, 0.5563], ["Ga", 0.8349, 0.0021, 0.5554], ["Ga", 0.6658, 0.1664, 0.5573], ["Ga", 0.8333, 0.5, 0.5563], ["Ga", 0.9995, 0.8323, 0.5555], ["Ga", 0.9998, 0.3334, 0.5562], ["N", 0.0, 0.5, 0.5428], ["N", 0.1667, 0.8333, 0.5428], ["N", 0.0, 0.0, 0.5428], ["N", 0.1667, 0.3333, 0.5428], ["N", 0.3333, 0.6667, 0.5428], ["N", 0.3333, 0.1667, 0.5428], ["N", 0.5, 0.5, 0.5428], ["N", 0.6667, 0.8333, 0.5428], ["N", 0.5, 0.0, 0.5428], ["N", 0.6667, 0.3333, 0.5428], ["N", 0.8333, 0.6667, 0.5428], ["N", 0.8333, 0.1667, 0.5428], ["Ga", 0.0, 0.5, 0.5], ["Ga", 0.1667, 0.8333, 0.5], ["Ga", 0.0, 0.0, 0.5], ["Ga", 0.1667, 0.3333, 0.5], ["Ga", 0.3333, 0.6667, 0.5], ["Ga", 0.3333, 0.1667, 0.5], ["Ga", 0.5, 0.5, 0.5], ["Ga", 0.6667, 0.8333, 0.5], ["Ga", 0.5, 0.0, 0.5], ["Ga", 0.6667, 0.3333, 0.5], ["Ga", 0.8333, 0.6667, 0.5], ["Ga", 0.8333, 0.1667, 0.5], ["N", 0.1667, 0.6667, 0.486], ["N", 0.3333, 1.0, 0.486], ["N", 0.1667, 0.1667, 0.486], ["N", 0.3333, 0.5, 0.486], ["N", 0.5, 0.8333, 0.486], ["N", 0.5, 0.3333, 0.486], ["N", 0.6667, 0.6667, 0.486], ["N", 0.8333, 1.0, 0.486], ["N", 0.6667, 0.1667, 0.486], ["N", 0.8333, 0.5, 0.486], ["N", 0.0, 0.8333, 0.486], ["N", 1.0, 0.3333, 0.486], ["Ga", 0.1667, 0.6667, 0.4432], ["Ga", 0.3333, 1.0, 0.4432], ["Ga", 0.1667, 0.1667, 0.4432], ["Ga", 0.3333, 0.5, 0.4432], ["Ga", 0.5, 0.8333, 0.4432], ["Ga", 0.5, 0.3333, 0.4432], ["Ga", 0.6667, 0.6667, 0.4432], ["Ga", 0.8333, 1.0, 0.4432], ["Ga", 0.6667, 0.1667, 0.4432], ["Ga", 0.8333, 0.5, 0.4432], ["Ga", 0.0, 0.8333, 0.4432], ["Ga", 1.0, 0.3333, 0.4432], ["N", 0.0, 0.5, 0.4292], ["N", 0.1667, 0.8333, 0.4292], ["N", 0.0, 0.0, 0.4292], ["N", 0.1667, 0.3333, 0.4292], ["N", 0.3333, 0.6667, 0.4292], ["N", 0.3333, 0.1667, 0.4292], ["N", 0.5, 0.5, 0.4292], ["N", 0.6667, 0.8333, 0.4292], ["N", 0.5, 0.0, 0.4292], ["N", 0.6667, 0.3333, 0.4292], ["N", 0.8333, 0.6667, 0.4292], ["N", 0.8333, 0.1667, 0.4292], ["Ga", 0.0, 0.5, 0.3864], ["Ga", 0.1667, 0.8333, 0.3864], ["Ga", 0.0, 0.0, 0.3864], ["Ga", 0.1667, 0.3333, 0.3864], ["Ga", 0.3333, 0.6667, 0.3864], ["Ga", 0.3333, 0.1667, 0.3864], ["Ga", 0.5, 0.5, 0.3864], ["Ga", 0.6667, 0.8333, 0.3864], ["Ga", 0.5, 0.0, 0.3864], ["Ga", 0.6667, 0.3333, 0.3864], ["Ga", 0.8333, 0.6667, 0.3864], ["Ga", 0.8333, 0.1667, 0.3864], ["N", 0.1667, 0.6667, 0.3724], ["N", 0.3333, 1.0, 0.3724], ["N", 0.1667, 0.1667, 0.3724], ["N", 0.3333, 0.5, 0.3724], ["N", 0.5, 0.8333, 0.3724], ["N", 0.5, 0.3333, 0.3724], ["N", 0.6667, 0.6667, 0.3724], ["N", 0.8333, 1.0, 0.3724], ["N", 0.6667, 0.1667, 0.3724], ["N", 0.8333, 0.5, 0.3724], ["N", 0.0, 0.8333, 0.3724], ["N", 1.0, 0.3333, 0.3724], ["H", 0.3333, 1.0, 0.3501], ["H", 0.1667, 0.1667, 0.3501], ["H", 0.3333, 0.5, 0.3501], ["H", 0.5, 0.8333, 0.3501], ["H", 0.6667, 0.6667, 0.3501], ["H", 0.6667, 0.1667, 0.3501], ["H", 0.8333, 0.5, 0.3501], ["H", 0.0, 0.8333, 0.3501], ["H", 1.0, 0.3333, 0.3501], ["Ga", 0.0034, 0.5003, 0.0018], ["Ga", 0.1682, 0.8267, 0.0011], ["Ga", 0.0022, 0.9993, 0.9978], ["Ga", 0.167, 0.3323, 0.9994], ["Ga", 0.3363, 0.6665, 0.9997], ["Ga", 0.334, 0.1653, 0.9986], ["Ga", 0.51, 0.5023, 0.998], ["Ga", 0.6713, 0.832, 0.998], ["Ga", 0.506, 0.9964, 0.0025], ["Ga", 0.6681, 0.3255, 0.0038], ["Ga", 0.8378, 0.6695, 0.9979], ["Ga", 0.8373, 0.1641, 0.0005], ["N", 0.1703, 0.6634, 0.0153], ["N", 0.3354, 0.9986, 0.0139], ["N", 0.1687, 0.1665, 0.0128], ["N", 0.3391, 0.4985, 0.0118], ["N", 0.5042, 0.8283, 0.0145], ["N", 0.5007, 0.3317, 0.0133], ["N", 0.6719, 0.6681, 0.0135], ["N", 0.8345, 0.9969, 0.0141], ["N", 0.6711, 0.1628, 0.0161], ["N", 0.835, 0.5004, 0.0137], ["N", 0.0034, 0.8324, 0.0128], ["N", 0.002, 0.3324, 0.0146], ["Ga", 0.1677, 0.6666, 0.0575], ["Ga", 0.3335, 0.0002, 0.0566], ["Ga", 0.1666, 0.1662, 0.056], ["Ga", 0.3344, 0.4999, 0.0558], ["Ga", 0.5011, 0.8322, 0.0569], ["Ga", 0.4989, 0.3332, 0.0565], ["Ga", 0.6675, 0.6674, 0.0561], ["Ga", 0.8331, 0.999, 0.0564], ["Ga", 0.6676, 0.1658, 0.058], ["Ga", 0.8341, 0.5014, 0.0568], ["Ga", 1.0, 0.8334, 0.0561], ["Ga", 0.0002, 0.3328, 0.057], ["N", 0.0, 0.5, 0.0708], ["N", 0.1667, 0.8333, 0.0708], ["N", 0.0, 0.0, 0.0708], ["N", 0.1667, 0.3333, 0.0708], ["N", 0.3333, 0.6667, 0.0708], ["N", 0.3333, 0.1667, 0.0708], ["N", 0.5, 0.5, 0.0708], ["N", 0.6667, 0.8333, 0.0708], ["N", 0.5, 0.0, 0.0708], ["N", 0.6667, 0.3333, 0.0708], ["N", 0.8333, 0.6667, 0.0708], ["N", 0.8333, 0.1667, 0.0708], ["Ga", 0.0, 0.5, 0.1136], ["Ga", 0.1667, 0.8333, 0.1136], ["Ga", 0.0, 0.0, 0.1136], ["Ga", 0.1667, 0.3333, 0.1136], ["Ga", 0.3333, 0.6667, 0.1136], ["Ga", 0.3333, 0.1667, 0.1136], ["Ga", 0.5, 0.5, 0.1136], ["Ga", 0.6667, 0.8333, 0.1136], ["Ga", 0.5, 0.0, 0.1136], ["Ga", 0.6667, 0.3333, 0.1136], ["Ga", 0.8333, 0.6667, 0.1136], ["Ga", 0.8333, 0.1667, 0.1136], ["N", 0.1667, 0.6667, 0.1276], ["N", 0.3333, 1.0, 0.1276], ["N", 0.1667, 0.1667, 0.1276], ["N", 0.3333, 0.5, 0.1276], ["N", 0.5, 0.8333, 0.1276], ["N", 0.5, 0.3333, 0.1276], ["N", 0.6667, 0.6667, 0.1276], ["N", 0.8333, 1.0, 0.1276], ["N", 0.6667, 0.1667, 0.1276], ["N", 0.8333, 0.5, 0.1276], ["N", 0.0, 0.8333, 0.1276], ["N", 1.0, 0.3333, 0.1276], ["Ga", 0.1667, 0.6667, 0.1704], ["Ga", 0.3333, 1.0, 0.1704], ["Ga", 0.1667, 0.1667, 0.1704], ["Ga", 0.3333, 0.5, 0.1704], ["Ga", 0.5, 0.8333, 0.1704], ["Ga", 0.5, 0.3333, 0.1704], ["Ga", 0.6667, 0.6667, 0.1704], ["Ga", 0.8333, 1.0, 0.1704], ["Ga", 0.6667, 0.1667, 0.1704], ["Ga", 0.8333, 0.5, 0.1704], ["Ga", 0.0, 0.8333, 0.1704], ["Ga", 1.0, 0.3333, 0.1704], ["N", 0.0, 0.5, 0.1844], ["N", 0.1667, 0.8333, 0.1844], ["N", 0.0, 0.0, 0.1844], ["N", 0.1667, 0.3333, 0.1844], ["N", 0.3333, 0.6667, 0.1844], ["N", 0.3333, 0.1667, 0.1844], ["N", 0.5, 0.5, 0.1844], ["N", 0.6667, 0.8333, 0.1844], ["N", 0.5, 0.0, 0.1844], ["N", 0.6667, 0.3333, 0.1844], ["N", 0.8333, 0.6667, 0.1844], ["N", 0.8333, 0.1667, 0.1844], ["Ga", 0.0, 0.5, 0.2272], ["Ga", 0.1667, 0.8333, 0.2272], ["Ga", 0.0, 0.0, 0.2272], ["Ga", 0.1667, 0.3333, 0.2272], ["Ga", 0.3333, 0.6667, 0.2272], ["Ga", 0.3333, 0.1667, 0.2272], ["Ga", 0.5, 0.5, 0.2272], ["Ga", 0.6667, 0.8333, 0.2272], ["Ga", 0.5, 0.0, 0.2272], ["Ga", 0.6667, 0.3333, 0.2272], ["Ga", 0.8333, 0.6667, 0.2272], ["Ga", 0.8333, 0.1667, 0.2272], ["N", 0.1667, 0.6667, 0.2412], ["N", 0.3333, 1.0, 0.2412], ["N", 0.1667, 0.1667, 0.2412], ["N", 0.3333, 0.5, 0.2412], ["N", 0.5, 0.8333, 0.2412], ["N", 0.5, 0.3333, 0.2412], ["N", 0.6667, 0.6667, 0.2412], ["N", 0.8333, 1.0, 0.2412], ["N", 0.6667, 0.1667, 0.2412], ["N", 0.8333, 0.5, 0.2412], ["N", 0.0, 0.8333, 0.2412], ["N", 1.0, 0.3333, 0.2412], ["H", 0.3333, 1.0, 0.2635], ["H", 0.1667, 0.1667, 0.2635], ["H", 0.3333, 0.5, 0.2635], ["H", 0.5, 0.8333, 0.2635], ["H", 0.6667, 0.6667, 0.2635], ["H", 0.6667, 0.1667, 0.2635], ["H", 0.8333, 0.5, 0.2635], ["H", 0.0, 0.8333, 0.2635], ["H", 1.0, 0.3333, 0.2635], ["O", 0.8727, 0.2001, 0.7573], ["N", 0.5001, 0.5095, 0.6617], ["O", 0.6732, 0.9818, 0.8527], ["Al", 0.5816, 0.1507, 0.7789], ["Al", 0.8462, 0.1873, 0.7195], ["N", 0.835, 0.1681, 0.9582], ["Al", 0.9827, 0.3392, 0.945], ["Al", 0.4045, 0.2463, 0.747], ["Be", 0.1827, 0.2896, 0.7715], ["O", 0.9181, 0.458, 0.7483], ["Al", 0.6675, 0.1546, 0.9464], ["O", 0.0084, 0.3161, 0.7027], ["Al", 0.6678, 0.8402, 0.7228], ["O", 0.9277, 0.3716, 0.9099], ["Al", 0.6429, 0.4388, 0.7891], ["O", 0.1413, 0.8022, 0.6498], ["Al", 0.1509, 0.1989, 0.8305], ["N", 0.8068, 0.955, 0.7991], ["Al", 0.8373, 0.0043, 0.9448], ["O", 0.0308, 0.0476, 0.8529], ["N", 0.3303, 0.5665, 0.8012], ["N", 0.7144, 0.4578, 0.9101], ["Be", 0.4143, 0.4961, 0.7827], ["Al", 0.9996, 0.8087, 0.6676], ["O", 0.3291, 0.1314, 0.9584], ["Al", 0.755, 0.0645, 0.7808], ["O", 0.3406, 0.7822, 0.7576], ["N", 0.8404, 0.1786, 0.6541], ["Al", 0.134, 0.9674, 0.8427], ["O", 0.6108, 0.7905, 0.7585], ["O", 0.3505, 0.6313, 0.8574], ["O", 0.0078, 0.9804, 0.7472], ["O", 0.003, 0.6584, 0.6909], ["N", 0.4508, 0.2419, 0.7077], ["O", 0.8193, 0.5368, 0.8039], ["Al", 0.3425, 0.9803, 0.9516], ["O", 0.7574, 0.77, 0.704], ["Al", 0.8509, 0.2806, 0.832], ["O", 0.1266, 0.6854, 0.8082], ["O", 0.563, 0.5156, 0.9581], ["N", 0.7061, 0.1588, 0.8074], ["O", 0.0576, 0.704, 0.9135], ["N", 0.5338, 0.6159, 0.9021], ["O", 0.7704, 0.3478, 0.8563], ["N", 0.3414, 0.998, 0.9127], ["O", 0.8992, 0.6188, 0.8605], ["Al", 0.8781, 0.6326, 0.9], ["N", 0.7513, 0.5053, 0.7057], ["Al", 0.3003, 0.7217, 0.7933], ["O", 0.9761, 0.9954, 0.959], ["O", 0.0814, 0.5164, 0.8563], ["Be", 0.134, 0.0544, 0.6681], ["Al", 0.2383, 0.3874, 0.9263], ["Al", 0.7701, 0.088, 0.8825], ["O", 0.673, 0.3099, 0.9625], ["Al", 0.339, 0.5318, 0.6686], ["N", 0.1615, 0.8455, 0.8611], ["Al", 0.688, 0.1847, 0.6671], ["O", 0.0242, 0.5058, 0.961], ["Al", 0.7589, 0.3294, 0.8952], ["Al", 0.0012, 0.3322, 0.6642], ["O", 0.3436, 0.6901, 0.9589], ["Al", 0.4669, 0.6899, 0.829], ["O", 0.2774, 0.0703, 0.7563], ["Al", 0.9791, 0.3732, 0.7705], ["Al", 0.5018, 0.8354, 0.9451], ["O", 0.1405, 0.0356, 0.9042], ["N", 0.8277, 0.6594, 0.6538], ["N", 0.3366, 0.6952, 0.6594], ["Al", 0.0743, 0.6688, 0.8486], ["Al", 0.0648, 0.3889, 0.8839], ["Al", 0.1791, 0.7075, 0.6795], ["Al", 0.9254, 0.9427, 0.7131], ["Al", 0.6443, 0.3285, 0.7204], ["O", 0.1825, 0.3468, 0.8486], ["O", 0.3418, 0.3468, 0.7655], ["Be", 0.5008, 0.8607, 0.7499], ["N", 0.2135, 0.5336, 0.9121], ["Al", 0.6965, 0.7485, 0.7903], ["O", 0.5784, 0.3376, 0.8215], ["Al", 0.3896, 0.3294, 0.6819], ["Al", 0.7442, 0.4825, 0.8415], ["Be", 0.228, 0.7533, 0.7335], ["O", 0.4545, 0.835, 0.8147], ["N", 0.2969, 0.1617, 0.6589], ["Al", 0.4391, 0.8692, 0.6825], ["Al", 0.9347, 0.5971, 0.7273], ["N", 0.079, 0.952, 0.6967], ["O", 0.8523, 0.0185, 0.9049], ["Al", 0.6894, 0.6098, 0.6824], ["N", 0.5127, 0.9967, 0.9608], ["O", 0.0053, 0.9669, 0.6486], ["Al", 0.5257, 0.4336, 0.8954], ["N", 0.6674, 0.8354, 0.9542], ["Al", 0.667, 0.6832, 0.8714], ["O", 0.5767, 0.5557, 0.7844], ["Al", 0.1647, 0.8816, 0.8993], ["Al", 0.9873, 0.7094, 0.787], ["Al", 0.0264, 0.0887, 0.8912], ["O", 0.6013, 0.0214, 0.7583], ["O", 0.8139, 0.0142, 0.7147], ["N", 0.0719, 0.7495, 0.7484], ["N", 0.5874, 0.3017, 0.76], ["O", 0.9114, 0.2247, 0.8628], ["Al", 0.3712, 0.0679, 0.6838], ["O", 0.1755, 0.3863, 0.6513], ["Al", 0.1693, 0.4435, 0.7201], ["Al", 0.4828, 0.0034, 0.8928], ["O", 0.8603, 0.7654, 0.7809], ["Al", 0.3228, 0.1606, 0.9152], ["O", 0.702, 0.3465, 0.6538], ["O", 0.0964, 0.2617, 0.9039], ["O", 0.3646, 0.3398, 0.9208], ["O", 0.1401, 0.339, 0.9592], ["Al", 0.4527, 0.2064, 0.846], ["N", 0.6623, 0.1395, 0.9053], ["O", 0.7134, 0.2199, 0.706], ["O", 0.4821, 0.0628, 0.8563], ["N", 0.5077, 0.0361, 0.6601], ["O", 0.6233, 0.5125, 0.8614], ["O", 0.8017, 0.7422, 0.901], ["N", 0.6511, 0.7426, 0.8337], ["O", 0.8197, 0.6469, 0.9571], ["Al", 0.1388, 0.9291, 0.7339], ["O", 0.1371, 0.3877, 0.7562], ["O", 0.0015, 0.3786, 0.8085], ["O", 0.0954, 0.1657, 0.7929], ["O", 0.5226, 0.8395, 0.7111], ["N", 0.2807, 0.1397, 0.8289], ["O", 0.1979, 0.8149, 0.961], ["Al", 0.6682, 0.6854, 0.9341], ["O", 0.9891, 0.4845, 0.6534], ["O", 0.1916, 0.609, 0.7121], ["Al", 0.3866, 0.6497, 0.8948], ["Al", 0.8498, 0.5125, 0.6697], ["O", 0.4304, 0.044, 0.7994], ["Al", 0.695, 0.4686, 0.9489], ["Be", 0.7334, 0.9112, 0.8312], ["O", 0.4437, 0.2549, 0.8824], ["Al", 0.9671, 0.9653, 0.785], ["Al", 0.5507, 0.0109, 0.8278], ["O", 0.4655, 0.8347, 0.906], ["O", 0.0916, 0.9131, 0.803], ["Al", 0.2756, 0.0469, 0.7952], ["Al", 0.1879, 0.4864, 0.8305], ["O", 0.3021, 0.4243, 0.7011], ["Al", 0.1616, 0.6455, 0.9391], ["N", 0.2944, 0.8839, 0.7014]]}, "structure_after_r2scan": {"lattice_angstrom": [[9.567, 5.524, 0.0], [-9.567, 5.524, 0.0], [0.0, 0.0, 45.726]], "sites_fractional": [["Ga", 0.9985, 0.5011, 0.6121], ["Ga", 0.1621, 0.8314, 0.6109], ["Ga", 0.9989, 0.9984, 0.6104], ["Ga", 0.1688, 0.3415, 0.6114], ["Ga", 0.3321, 0.6759, 0.6168], ["Ga", 0.3248, 0.1666, 0.6176], ["Ga", 0.502, 0.5022, 0.6184], ["Ga", 0.6646, 0.836, 0.6062], ["Ga", 0.4966, 0.0093, 0.6175], ["Ga", 0.6684, 0.3368, 0.6133], ["Ga", 0.8312, 0.6691, 0.6134], ["Ga", 0.8308, 0.1667, 0.614], ["N", 0.167, 0.6654, 0.5989], ["N", 0.3304, 0.0035, 0.6007], ["N", 0.1655, 0.1718, 0.5994], ["N", 0.3404, 0.5101, 0.6011], ["N", 0.4985, 0.8416, 0.6011], ["N", 0.497, 0.3343, 0.6022], ["N", 0.6617, 0.6664, 0.5999], ["N", 0.8323, 0.0014, 0.5985], ["N", 0.6628, 0.1673, 0.5996], ["N", 0.8328, 0.5026, 0.5988], ["N", 0.9962, 0.8306, 0.5971], ["N", 0.9987, 0.3347, 0.5986], ["Ga", 0.1668, 0.6659, 0.5566], ["Ga", 0.3339, 0.0018, 0.5578], ["Ga", 0.168, 0.168, 0.5569], ["Ga", 0.3358, 0.5025, 0.5579], ["Ga", 0.4971, 0.8347, 0.557], ["Ga", 0.4989, 0.3332, 0.5584], ["Ga", 0.6657, 0.6642, 0.5565], ["Ga", 0.8348, 0.002, 0.5557], ["Ga", 0.6656, 0.1664, 0.5573], ["Ga", 0.8334, 0.5, 0.5566], ["Ga", 0.9994, 0.8322, 0.5557], ["Ga", 0.9998, 0.3335, 0.5565], ["N", 0.0, 0.5, 0.5428], ["N", 0.1667, 0.8333, 0.5428], ["N", 0.0, 0.0, 0.5428], ["N", 0.1667, 0.3333, 0.5428], ["N", 0.3333, 0.6667, 0.5428], ["N", 0.3333, 0.1667, 0.5428], ["N", 0.5, 0.5, 0.5428], ["N", 0.6667, 0.8333, 0.5428], ["N", 0.5, 0.0, 0.5428], ["N", 0.6667, 0.3333, 0.5428], ["N", 0.8333, 0.6667, 0.5428], ["N", 0.8333, 0.1667, 0.5428], ["Ga", 0.0, 0.5, 0.5], ["Ga", 0.1667, 0.8333, 0.5], ["Ga", 0.0, 0.0, 0.5], ["Ga", 0.1667, 0.3333, 0.5], ["Ga", 0.3333, 0.6667, 0.5], ["Ga", 0.3333, 0.1667, 0.5], ["Ga", 0.5, 0.5, 0.5], ["Ga", 0.6667, 0.8333, 0.5], ["Ga", 0.5, 0.0, 0.5], ["Ga", 0.6667, 0.3333, 0.5], ["Ga", 0.8333, 0.6667, 0.5], ["Ga", 0.8333, 0.1667, 0.5], ["N", 0.1667, 0.6667, 0.486], ["N", 0.3333, 1.0, 0.486], ["N", 0.1667, 0.1667, 0.486], ["N", 0.3333, 0.5, 0.486], ["N", 0.5, 0.8333, 0.486], ["N", 0.5, 0.3333, 0.486], ["N", 0.6667, 0.6667, 0.486], ["N", 0.8333, 1.0, 0.486], ["N", 0.6667, 0.1667, 0.486], ["N", 0.8333, 0.5, 0.486], ["N", 0.0, 0.8333, 0.486], ["N", 1.0, 0.3333, 0.486], ["Ga", 0.1667, 0.6667, 0.4432], ["Ga", 0.3333, 1.0, 0.4432], ["Ga", 0.1667, 0.1667, 0.4432], ["Ga", 0.3333, 0.5, 0.4432], ["Ga", 0.5, 0.8333, 0.4432], ["Ga", 0.5, 0.3333, 0.4432], ["Ga", 0.6667, 0.6667, 0.4432], ["Ga", 0.8333, 1.0, 0.4432], ["Ga", 0.6667, 0.1667, 0.4432], ["Ga", 0.8333, 0.5, 0.4432], ["Ga", 0.0, 0.8333, 0.4432], ["Ga", 1.0, 0.3333, 0.4432], ["N", 0.0, 0.5, 0.4292], ["N", 0.1667, 0.8333, 0.4292], ["N", 0.0, 0.0, 0.4292], ["N", 0.1667, 0.3333, 0.4292], ["N", 0.3333, 0.6667, 0.4292], ["N", 0.3333, 0.1667, 0.4292], ["N", 0.5, 0.5, 0.4292], ["N", 0.6667, 0.8333, 0.4292], ["N", 0.5, 0.0, 0.4292], ["N", 0.6667, 0.3333, 0.4292], ["N", 0.8333, 0.6667, 0.4292], ["N", 0.8333, 0.1667, 0.4292], ["Ga", 0.0, 0.5, 0.3864], ["Ga", 0.1667, 0.8333, 0.3864], ["Ga", 0.0, 0.0, 0.3864], ["Ga", 0.1667, 0.3333, 0.3864], ["Ga", 0.3333, 0.6667, 0.3864], ["Ga", 0.3333, 0.1667, 0.3864], ["Ga", 0.5, 0.5, 0.3864], ["Ga", 0.6667, 0.8333, 0.3864], ["Ga", 0.5, 0.0, 0.3864], ["Ga", 0.6667, 0.3333, 0.3864], ["Ga", 0.8333, 0.6667, 0.3864], ["Ga", 0.8333, 0.1667, 0.3864], ["N", 0.1667, 0.6667, 0.3724], ["N", 0.3333, 1.0, 0.3724], ["N", 0.1667, 0.1667, 0.3724], ["N", 0.3333, 0.5, 0.3724], ["N", 0.5, 0.8333, 0.3724], ["N", 0.5, 0.3333, 0.3724], ["N", 0.6667, 0.6667, 0.3724], ["N", 0.8333, 1.0, 0.3724], ["N", 0.6667, 0.1667, 0.3724], ["N", 0.8333, 0.5, 0.3724], ["N", 0.0, 0.8333, 0.3724], ["N", 1.0, 0.3333, 0.3724], ["H", 0.3333, 1.0, 0.3501], ["H", 0.1667, 0.1667, 0.3501], ["H", 0.3333, 0.5, 0.3501], ["H", 0.5, 0.8333, 0.3501], ["H", 0.6667, 0.6667, 0.3501], ["H", 0.6667, 0.1667, 0.3501], ["H", 0.8333, 0.5, 0.3501], ["H", 0.0, 0.8333, 0.3501], ["H", 1.0, 0.3333, 0.3501], ["Ga", 0.0011, 0.4992, 0.0018], ["Ga", 0.1662, 0.8261, 0.0012], ["Ga", 0.9995, 0.9985, 0.998], ["Ga", 0.1652, 0.3321, 0.9993], ["Ga", 0.3339, 0.6658, 0.9997], ["Ga", 0.3322, 0.1651, 0.9988], ["Ga", 0.5096, 0.5032, 0.9979], ["Ga", 0.6687, 0.831, 0.998], ["Ga", 0.5035, 0.996, 0.0024], ["Ga", 0.6668, 0.3254, 0.004], ["Ga", 0.8378, 0.6675, 0.9987], ["Ga", 0.8354, 0.1639, 0.0004], ["N", 0.1683, 0.6626, 0.0153], ["N", 0.3337, 0.9983, 0.0141], ["N", 0.1669, 0.1663, 0.0129], ["N", 0.338, 0.4984, 0.0118], ["N", 0.502, 0.8278, 0.0146], ["N", 0.4995, 0.3321, 0.0133], ["N", 0.6714, 0.6683, 0.0136], ["N", 0.8322, 0.9964, 0.0142], ["N", 0.6692, 0.1621, 0.0161], ["N", 0.8336, 0.4983, 0.0145], ["N", 0.0026, 0.8329, 0.0132], ["N", 0.0005, 0.3318, 0.0147], ["Ga", 0.1673, 0.6664, 0.0574], ["Ga", 0.3332, 0.0001, 0.0567], ["Ga", 0.1662, 0.1662, 0.0559], ["Ga", 0.3343, 0.4998, 0.0557], ["Ga", 0.5009, 0.8322, 0.0568], ["Ga", 0.4988, 0.3334, 0.0564], ["Ga", 0.6674, 0.6676, 0.0561], ["Ga", 0.8327, 0.9989, 0.0563], ["Ga", 0.6675, 0.1657, 0.0579], ["Ga", 0.834, 0.501, 0.057], ["Ga", 0.9999, 0.8335, 0.0561], ["Ga", 0.9999, 0.3328, 0.0569], ["N", 0.0, 0.5, 0.0708], ["N", 0.1667, 0.8333, 0.0708], ["N", 0.0, 0.0, 0.0708], ["N", 0.1667, 0.3333, 0.0708], ["N", 0.3333, 0.6667, 0.0708], ["N", 0.3333, 0.1667, 0.0708], ["N", 0.5, 0.5, 0.0708], ["N", 0.6667, 0.8333, 0.0708], ["N", 0.5, 0.0, 0.0708], ["N", 0.6667, 0.3333, 0.0708], ["N", 0.8333, 0.6667, 0.0708], ["N", 0.8333, 0.1667, 0.0708], ["Ga", 0.0, 0.5, 0.1136], ["Ga", 0.1667, 0.8333, 0.1136], ["Ga", 0.0, 0.0, 0.1136], ["Ga", 0.1667, 0.3333, 0.1136], ["Ga", 0.3333, 0.6667, 0.1136], ["Ga", 0.3333, 0.1667, 0.1136], ["Ga", 0.5, 0.5, 0.1136], ["Ga", 0.6667, 0.8333, 0.1136], ["Ga", 0.5, 0.0, 0.1136], ["Ga", 0.6667, 0.3333, 0.1136], ["Ga", 0.8333, 0.6667, 0.1136], ["Ga", 0.8333, 0.1667, 0.1136], ["N", 0.1667, 0.6667, 0.1276], ["N", 0.3333, 1.0, 0.1276], ["N", 0.1667, 0.1667, 0.1276], ["N", 0.3333, 0.5, 0.1276], ["N", 0.5, 0.8333, 0.1276], ["N", 0.5, 0.3333, 0.1276], ["N", 0.6667, 0.6667, 0.1276], ["N", 0.8333, 1.0, 0.1276], ["N", 0.6667, 0.1667, 0.1276], ["N", 0.8333, 0.5, 0.1276], ["N", 0.0, 0.8333, 0.1276], ["N", 1.0, 0.3333, 0.1276], ["Ga", 0.1667, 0.6667, 0.1704], ["Ga", 0.3333, 1.0, 0.1704], ["Ga", 0.1667, 0.1667, 0.1704], ["Ga", 0.3333, 0.5, 0.1704], ["Ga", 0.5, 0.8333, 0.1704], ["Ga", 0.5, 0.3333, 0.1704], ["Ga", 0.6667, 0.6667, 0.1704], ["Ga", 0.8333, 1.0, 0.1704], ["Ga", 0.6667, 0.1667, 0.1704], ["Ga", 0.8333, 0.5, 0.1704], ["Ga", 0.0, 0.8333, 0.1704], ["Ga", 1.0, 0.3333, 0.1704], ["N", 0.0, 0.5, 0.1844], ["N", 0.1667, 0.8333, 0.1844], ["N", 0.0, 0.0, 0.1844], ["N", 0.1667, 0.3333, 0.1844], ["N", 0.3333, 0.6667, 0.1844], ["N", 0.3333, 0.1667, 0.1844], ["N", 0.5, 0.5, 0.1844], ["N", 0.6667, 0.8333, 0.1844], ["N", 0.5, 0.0, 0.1844], ["N", 0.6667, 0.3333, 0.1844], ["N", 0.8333, 0.6667, 0.1844], ["N", 0.8333, 0.1667, 0.1844], ["Ga", 0.0, 0.5, 0.2272], ["Ga", 0.1667, 0.8333, 0.2272], ["Ga", 0.0, 0.0, 0.2272], ["Ga", 0.1667, 0.3333, 0.2272], ["Ga", 0.3333, 0.6667, 0.2272], ["Ga", 0.3333, 0.1667, 0.2272], ["Ga", 0.5, 0.5, 0.2272], ["Ga", 0.6667, 0.8333, 0.2272], ["Ga", 0.5, 0.0, 0.2272], ["Ga", 0.6667, 0.3333, 0.2272], ["Ga", 0.8333, 0.6667, 0.2272], ["Ga", 0.8333, 0.1667, 0.2272], ["N", 0.1667, 0.6667, 0.2412], ["N", 0.3333, 1.0, 0.2412], ["N", 0.1667, 0.1667, 0.2412], ["N", 0.3333, 0.5, 0.2412], ["N", 0.5, 0.8333, 0.2412], ["N", 0.5, 0.3333, 0.2412], ["N", 0.6667, 0.6667, 0.2412], ["N", 0.8333, 1.0, 0.2412], ["N", 0.6667, 0.1667, 0.2412], ["N", 0.8333, 0.5, 0.2412], ["N", 0.0, 0.8333, 0.2412], ["N", 1.0, 0.3333, 0.2412], ["H", 0.3333, 1.0, 0.2635], ["H", 0.1667, 0.1667, 0.2635], ["H", 0.3333, 0.5, 0.2635], ["H", 0.5, 0.8333, 0.2635], ["H", 0.6667, 0.6667, 0.2635], ["H", 0.6667, 0.1667, 0.2635], ["H", 0.8333, 0.5, 0.2635], ["H", 0.0, 0.8333, 0.2635], ["H", 1.0, 0.3333, 0.2635], ["O", 0.8652, 0.1978, 0.7578], ["N", 0.4951, 0.5063, 0.6621], ["O", 0.6613, 0.98, 0.8532], ["Al", 0.572, 0.149, 0.779], ["Al", 0.8407, 0.186, 0.7201], ["N", 0.8308, 0.1673, 0.9582], ["Al", 0.9795, 0.3382, 0.9443], ["Al", 0.397, 0.2457, 0.7473], ["Be", 0.1739, 0.2876, 0.7719], ["O", 0.9137, 0.457, 0.7481], ["Al", 0.663, 0.1546, 0.9464], ["O", 0.003, 0.3125, 0.7031], ["Al", 0.6607, 0.8381, 0.7231], ["O", 0.9189, 0.3712, 0.91], ["Al", 0.6335, 0.4382, 0.7895], ["O", 0.1342, 0.7975, 0.6499], ["Al", 0.1404, 0.1993, 0.8309], ["N", 0.7956, 0.9529, 0.7998], ["Al", 0.8318, 0.0028, 0.9447], ["O", 0.0212, 0.0474, 0.8534], ["N", 0.3197, 0.5657, 0.8013], ["N", 0.7062, 0.457, 0.9104], ["Be", 0.4052, 0.496, 0.7831], ["Al", 0.9951, 0.8064, 0.6684], ["O", 0.3245, 0.1302, 0.9589], ["Al", 0.7453, 0.0629, 0.7812], ["O", 0.3329, 0.7812, 0.7575], ["N", 0.8367, 0.1759, 0.6543], ["Al", 0.1239, 0.967, 0.8429], ["O", 0.6022, 0.7884, 0.7586], ["O", 0.3385, 0.6311, 0.8573], ["O", 0.995, 0.9789, 0.7476], ["O", 0.9987, 0.6571, 0.6913], ["N", 0.4452, 0.239, 0.7081], ["O", 0.8098, 0.5358, 0.8045], ["Al", 0.3369, 0.9793, 0.9515], ["O", 0.7508, 0.7686, 0.704], ["Al", 0.8409, 0.2793, 0.8321], ["O", 0.1175, 0.6857, 0.8083], ["O", 0.5664, 0.5221, 0.9582], ["N", 0.6959, 0.1572, 0.8077], ["O", 0.0486, 0.7042, 0.914], ["N", 0.5188, 0.6114, 0.9021], ["O", 0.7604, 0.3463, 0.8565], ["N", 0.3332, 0.9968, 0.9128], ["O", 0.8883, 0.6174, 0.861], ["Al", 0.8692, 0.6327, 0.9003], ["N", 0.7463, 0.504, 0.7061], ["Al", 0.29, 0.7213, 0.7932], ["O", 0.9696, 0.994, 0.9594], ["O", 0.0706, 0.5165, 0.8565], ["Be", 0.1292, 0.0518, 0.6686], ["Al", 0.2329, 0.3885, 0.9262], ["Al", 0.7615, 0.0863, 0.8826], ["O", 0.6688, 0.309, 0.9628], ["Al", 0.3348, 0.53, 0.6693], ["N", 0.1512, 0.8451, 0.8614], ["Al", 0.6845, 0.1826, 0.6675], ["O", 0.0205, 0.503, 0.9613], ["Al", 0.7513, 0.3289, 0.8952], ["Al", 0.9975, 0.3293, 0.6647], ["O", 0.3396, 0.6892, 0.9592], ["Al", 0.4558, 0.6891, 0.829], ["O", 0.2668, 0.0704, 0.7566], ["Al", 0.9715, 0.3712, 0.7709], ["Al", 0.4949, 0.8346, 0.945], ["O", 0.1324, 0.0365, 0.9048], ["N", 0.8229, 0.6575, 0.6542], ["N", 0.3331, 0.693, 0.6592], ["Al", 0.063, 0.6686, 0.8486], ["Al", 0.0556, 0.3883, 0.8836], ["Al", 0.1744, 0.7045, 0.6795], ["Al", 0.9175, 0.9419, 0.7129], ["Al", 0.6385, 0.3268, 0.7209], ["O", 0.1711, 0.347, 0.8494], ["O", 0.3333, 0.345, 0.7661], ["Be", 0.4931, 0.8591, 0.75], ["N", 0.2031, 0.5321, 0.9124], ["Al", 0.6875, 0.7479, 0.7908], ["O", 0.5682, 0.3376, 0.822], ["Al", 0.3835, 0.3258, 0.6823], ["Al", 0.734, 0.4809, 0.8419], ["Be", 0.2243, 0.7565, 0.7328], ["O", 0.4437, 0.8343, 0.8149], ["N", 0.2926, 0.1582, 0.6592], ["Al", 0.434, 0.8659, 0.6824], ["Al", 0.9295, 0.5965, 0.7276], ["N", 0.0727, 0.9511, 0.6973], ["O", 0.8451, 0.0183, 0.9051], ["Al", 0.6844, 0.6073, 0.6829], ["N", 0.5078, 0.9966, 0.9609], ["O", 0.0021, 0.9641, 0.6488], ["Al", 0.5177, 0.4311, 0.8959], ["N", 0.6609, 0.8346, 0.9544], ["Al", 0.6531, 0.6799, 0.8713], ["O", 0.5674, 0.5551, 0.7849], ["Al", 0.1555, 0.8818, 0.8995], ["Al", 0.9793, 0.7105, 0.7872], ["Al", 0.0192, 0.0899, 0.8914], ["O", 0.5924, 0.0201, 0.7583], ["O", 0.806, 0.0126, 0.7145], ["N", 0.0645, 0.7496, 0.7486], ["N", 0.5799, 0.3015, 0.7603], ["O", 0.9017, 0.2242, 0.863], ["Al", 0.3674, 0.065, 0.6844], ["O", 0.1716, 0.3841, 0.6516], ["Al", 0.1633, 0.4412, 0.7205], ["Al", 0.4749, 0.0031, 0.8927], ["O", 0.8513, 0.7646, 0.7815], ["Al", 0.3156, 0.1597, 0.9155], ["O", 0.6998, 0.3448, 0.6539], ["O", 0.0866, 0.2622, 0.9047], ["O", 0.3578, 0.3388, 0.9217], ["O", 0.1367, 0.3391, 0.9594], ["Al", 0.4429, 0.2062, 0.8463], ["N", 0.6543, 0.1386, 0.9055], ["O", 0.7094, 0.2198, 0.7061], ["O", 0.4723, 0.0628, 0.8565], ["N", 0.5047, 0.0341, 0.6601], ["O", 0.6135, 0.5105, 0.862], ["O", 0.787, 0.7375, 0.9019], ["N", 0.6396, 0.7409, 0.8341], ["O", 0.829, 0.6388, 0.9592], ["Al", 0.1256, 0.9292, 0.7354], ["O", 0.1292, 0.3853, 0.7564], ["O", 0.992, 0.3773, 0.8088], ["O", 0.0853, 0.1655, 0.7934], ["O", 0.5156, 0.8357, 0.711], ["N", 0.2705, 0.1402, 0.8295], ["O", 0.1943, 0.8137, 0.9613], ["Al", 0.6512, 0.6832, 0.9329], ["O", 0.9861, 0.4828, 0.654], ["O", 0.187, 0.6061, 0.7116], ["Al", 0.3745, 0.6489, 0.8945], ["Al", 0.8457, 0.5108, 0.6702], ["O", 0.4205, 0.0447, 0.7995], ["Al", 0.6966, 0.4708, 0.9493], ["Be", 0.721, 0.9095, 0.8316], ["O", 0.4358, 0.2531, 0.883], ["Al", 0.956, 0.9643, 0.7857], ["Al", 0.5394, 0.01, 0.8279], ["O", 0.4567, 0.8337, 0.9062], ["O", 0.083, 0.9139, 0.8032], ["Al", 0.2665, 0.0486, 0.7956], ["Al", 0.1781, 0.487, 0.8307], ["O", 0.2963, 0.4207, 0.7015], ["Al", 0.1525, 0.6443, 0.939], ["N", 0.2908, 0.8809, 0.7011]]}, "definitions": "The barrier for holes is the channel's valence edge less the insulator's, and that for electrons is the insulator's conduction edge less the channel's. By our own rule, the glass's valence edge passes over one filled level for every 20 anions, which in oxides usually puts it 0.2 to 0.7 eV under the highest, and with nitrogen can put it further. Its conduction edge passes over up to as many empty levels that are spread over fewer than ten atoms.", "run_times": ["r²SCAN and HSE06 on the channel's crystal (4 atoms): 11 s on 16 vCPUs (Intel Xeon).", "melt, quench and vibrations of the glass with PET-MAD, 6 runs (131 atoms): 2,714 to 2,828 s each on 4 vCPUs (AMD EPYC).", "r²SCAN relaxation of the glass in the DFT code, 6 runs (131 atoms): 137 to 775 s each on 16 vCPUs (Intel Xeon).", "levels of the glass in the DFT code, once with HSE06 and twice with dielectric-dependent PBE0, 6 runs (131 atoms): 195 to 457 s each on 16 vCPUs (Intel Xeon).", "melt and quench of the insulator on the channel with PET-MAD, 10 runs (316 atoms): 913 to 2,798 s each on 16 vCPUs (AMD EPYC, Intel Xeon).", "r²SCAN relaxation of the stack in the DFT code, 10 runs (406 atoms): 286 to 985 s each on 16 vCPUs (Intel Xeon)."]}